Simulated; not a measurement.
{"material": "amorphous SiO₂/largely crystalline HfO₂ with an oxide layer of 50% Hg and 50% La", "family": "dipole layers between amorphous silica and largely crystalline hafnia", "design": {"dopant": "La", "codopant": "Hg", "share": 50}, "added_cations_1e14_per_cm2": {"Hg": 3.63, "La": 3.63}, "method": "Learned potentials made this structure. NEP89 quenched the two films, and PET-MAD relaxed them, and then, with every mass set to 25 u, melted the middle of the stack at 5000 K, held it at 3200 K for 4.5 ps, cooled it to 1400 K in 9 ps and then to 100 K, and relaxed it. r²SCAN at 500 eV (PAW, Γ point, dipole correction) then relaxed it for up to 12 steps, towards 0.12 eV/Å. Atoms tagged 0 stayed where the potentials put them, and those tagged 2 moved as one body. The undoped stacks' and crystalline oxides' values were calculated beforehand in the DFT code, with the same PAW files. A threshold shift is the vacuum step of a blank, which is the same stack with a layer of HfO₂, less this stack's.", "check_against_measurements": "This method missed its check: for six elements, differences between mean shifts were 0.32 V off, where 0.25 was allowed and predicting no change gives 0.44. That supports a large change's direction, and not its size. The other quantities are unchecked. No measured shift was compared for Hg.", "limits": "There is no silicon channel, gate metal or fixed charge, and the layer was put at the interface by hand. The potentials have no explicit long-range electrostatics. PET-MAD's energies favour large dipoles more than r²SCAN's do, so it probably exaggerates differences between layers. The slab's free faces can set its gap. The melt's height is fixed by an assumed volume for each oxide, which the added thickness mostly repeats.", "note": "This is one small glass. Its step scatters from glass to glass by 0.6 to 1.2 V, depending on the layer, so only the mean of many is a prediction. A state's shares are as the DFT code divides it among the atoms, and another division would give other shares.", "zero_of_the_shifts": "The blank only adds HfO₂ to HfO₂, which should shift nothing, yet its vacuum step lies 0.26 ± 0.05 V from that of the stack with no layer, for an unknown cause. So the zero of these shifts is unsure by about that much, and those from the blank were mostly more negative than the measured ones.", "r2SCAN": {"vacuum_step_hafnia_less_silica_eV": -0.207, "slab_gap_eV": 2.311, "highest_filled_state_shares": {"Si": 0.0, "O": 0.93, "Hf": 0.02, "La": 0.04, "Hg": 0.01}, "lowest_empty_state_shares": {"Si": 0.07, "O": 0.52, "Hf": 0.01, "La": 0.02, "Hg": 0.37}, "threshold_shift_V": -1.185, "largest_force_left_eV_per_angstrom": 0.41, "dopants": {"Hg": {"effective_coordination_number": 2.36, "oxygen_bond_angstrom": 2.09, "share_of_its_oxygens_on_Si": 0.56, "share_of_its_oxygens_on_Hf": 0.33}, "La": {"effective_coordination_number": 4.91, "oxygen_bond_angstrom": 2.385, "share_of_its_oxygens_on_Si": 0.16, "share_of_its_oxygens_on_Hf": 0.79}}, "Si_O_Si_bridges": 43, "oxygens_on_one_Si": 9, "O_O_bonds": 0}, "structure_from_the_learned_potentials": {"cell_angstrom": [10.5, 10.5, 29.0], "elements": "Si O O O O O O O O O Si Si O Si O O O O O Si O O Si Si Si O O Si O O O O O Si Si Si Si O O O Si O Si O O Si O Si O O O O O O O Si Si O O Si O Si Si O O Si O O O O O Si Hf Hf O Hf Hf O O O Hf O Hf O O O O O O O O O O O Hf Hf O O O O O O O O O O O Hf O O O Hf O Hf Hf O Hf O O Hf O Hf Hf O O Hf O O Hf O O Hf Hf O Hf O O O Hf O Hf O O Hf La O O O Hg Hg Hg La O O O Hg O O O La O La", "tags": "010010000000111110100001100110100011110101010110101010110010011000011110111212122212222222211122112221121221121212111212122211122111212111121221111111111111111111", "positions_angstrom": [[1.001, 0.464, 6.086], [0.776, 9.293, 9.801], [0.733, 9.462, 5.459], [10.414, 1.648, 5.744], [2.878, 8.77, 16.213], [9.079, 9.995, 8.423], [3.467, 5.588, 7.298], [7.79, 6.24, 5.098], [2.524, 7.428, 5.473], [0.857, 7.606, 7.411], [3.625, 1.691, 6.55], [9.263, 5.832, 5.681], [9.288, 1.912, 12.192], [4.227, 9.596, 11.632], [5.47, 4.728, 10.262], [7.288, 3.835, 11.971], [7.166, 6.501, 11.407], [1.061, 4.887, 7.648], [0.619, 10.497, 12.155], [0.24, 6.236, 8.041], [2.949, 3.075, 7.036], [9.174, 3.035, 7.777], [0.988, 7.881, 5.808], [6.955, 4.978, 10.835], [2.249, 7.22, 16.258], [4.939, 6.402, 5.15], [7.831, 2.153, 5.72], [0.229, 1.507, 11.514], [0.114, 6.411, 9.653], [4.55, 7.909, 7.23], [4.874, 2.24, 9.699], [6.599, 3.22, 7.777], [0.977, 0.293, 7.692], [2.572, 4.368, 7.91], [7.802, 2.273, 11.6], [0.046, 10.47, 8.941], [10.414, 6.505, 11.205], [7.482, 8.949, 10.284], [10.41, 6.859, 5.088], [5.366, 8.446, 11.883], [3.802, 6.824, 6.265], [7.858, 2.282, 9.969], [9.294, 2.764, 6.154], [7.973, 4.796, 9.56], [5.089, 1.95, 5.882], [6.412, 7.827, 10.814], [2.992, 4.13, 9.457], [7.906, 3.385, 8.755], [1.302, 2.61, 11.829], [3.947, 0.714, 7.783], [4.222, 0.098, 12.92], [9.305, 6.053, 7.305], [10.486, 1.243, 9.927], [6.349, 5.993, 7.26], [2.735, 8.904, 11.598], [4.268, 3.613, 10.36], [7.565, 9.588, 8.754], [6.233, 4.165, 5.323], [0.357, 7.861, 11.893], [6.339, 5.727, 5.653], [6.504, 0.295, 8.528], [4.991, 0.773, 9.032], [1.172, 9.201, 11.354], [2.498, 0.951, 5.638], [7.126, 8.416, 7.735], [6.422, 2.822, 6.191], [9.533, 4.225, 5.428], [9.903, 5.346, 12.07], [5.575, 7.31, 9.535], [3.971, 3.446, 11.911], [4.502, 10.244, 10.193], [5.906, 7.376, 7.965], [1.702, 2.939, 19.657], [8.834, 3.02, 19.766], [1.893, 4.555, 18.323], [8.783, 7.013, 23.483], [3.766, 5.419, 18.35], [1.779, 8.267, 21.899], [5.63, 6.434, 18.666], [1.782, 0.293, 22.094], [3.532, 9.68, 22.383], [5.282, 8.268, 21.901], [0.018, 5.511, 18.362], [0.035, 5.863, 23.907], [3.532, 3.056, 23.854], [8.782, 5.541, 22.097], [0.032, 8.303, 23.856], [5.28, 3.017, 21.897], [7.028, 3.055, 23.853], [7.031, 8.306, 23.858], [3.533, 0.616, 23.907], [10.439, 9.485, 20.274], [3.646, 4.34, 20.239], [0.122, 1.732, 20.097], [3.532, 4.428, 22.382], [0.032, 9.678, 22.385], [3.433, 1.828, 19.861], [7.652, 3.56, 17.546], [0.033, 3.055, 23.852], [7.031, 0.616, 23.912], [1.782, 3.018, 21.898], [7.045, 9.063, 20.163], [10.47, 4.358, 20.285], [3.533, 5.866, 23.91], [3.295, 7.008, 19.536], [8.781, 8.268, 21.901], [5.284, 0.292, 22.093], [10.434, 0.464, 18.52], [7.895, 2.37, 15.155], [5.281, 5.542, 22.094], [3.487, 6.209, 16.508], [7.032, 9.678, 22.387], [0.703, 3.412, 15.332], [1.784, 7.013, 23.481], [5.141, 2.948, 19.818], [10.073, 3.424, 18.17], [7.06, 10.335, 18.374], [8.781, 0.291, 22.098], [8.079, 8.071, 15.449], [5.283, 1.763, 23.481], [5.747, 3.95, 15.292], [8.782, 1.764, 23.482], [5.281, 7.013, 23.483], [7.03, 5.867, 23.907], [5.356, 9.196, 18.184], [5.097, 8.048, 19.764], [8.865, 9.319, 18.15], [0.033, 0.616, 23.908], [1.783, 1.765, 23.481], [1.612, 1.694, 18.002], [1.482, 9.646, 18.326], [1.707, 8.264, 19.724], [7.03, 4.429, 22.382], [9.785, 1.055, 16.588], [0.033, 4.429, 22.382], [4.922, 3.796, 17.942], [8.391, 1.183, 19.134], [3.528, 9.406, 20.236], [8.956, 8.087, 19.776], [1.785, 5.543, 22.091], [6.171, 2.572, 16.636], [3.528, 8.307, 23.853], [8.781, 3.017, 21.899], [9.363, 3.163, 16.315], [5.23, 2.572, 13.516], [7.018, 3.856, 20.266], [8.575, 6.428, 18.68], [4.254, 1.606, 15.894], [3.565, 9.608, 14.565], [9.961, 7.461, 15.174], [2.483, 2.581, 15.777], [8.422, 0.069, 15.05], [9.466, 5.262, 16.465], [1.23, 7.081, 17.545], [1.411, 6.948, 14.876], [0.613, 4.029, 13.335], [0.193, 6.951, 19.889], [6.792, 1.299, 12.342], [5.775, 1.445, 18.602], [7.188, 5.993, 16.89], [6.774, 0.429, 16.45], [3.518, 0.286, 18.075]]}, "structure_after_r2SCAN": {"cell_angstrom": [10.5, 10.5, 29.0], "elements": "Si O O O O O O O O O Si Si O Si O O O O O Si O O Si Si Si O O Si O O O O O Si Si Si Si O O O Si O Si O O Si O Si O O O O O O O Si Si O O Si O Si Si O O Si O O O O O Si Hf Hf O Hf Hf O O O Hf O Hf O O O O O O O O O O O Hf Hf O O O O O O O O O O O Hf O O O Hf O Hf Hf O Hf O O Hf O Hf Hf O O Hf O O Hf O O Hf Hf O Hf O O O Hf O Hf O O Hf La O O O Hg Hg Hg La O O O Hg O O O La O La", "tags": "010010000000111110100001100110100011110101010110101010110010011000011110111212122212222222211122112221121221121212111212122211122111212111121221111111111111111111", "positions_angstrom": [[1.001, 0.464, 6.086], [0.755, 9.236, 9.764], [0.733, 9.462, 5.459], [10.414, 1.648, 5.744], [2.047, 8.004, 15.651], [9.079, 9.995, 8.423], [3.467, 5.588, 7.298], [7.79, 6.24, 5.098], [2.524, 7.428, 5.473], [0.857, 7.606, 7.411], [3.625, 1.691, 6.55], [9.263, 5.832, 5.681], [9.15, 1.727, 12.171], [4.172, 9.48, 11.596], [5.451, 4.704, 10.321], [7.285, 3.748, 11.965], [7.148, 6.458, 11.428], [1.061, 4.887, 7.648], [0.586, 10.344, 12.163], [0.24, 6.236, 8.041], [2.949, 3.075, 7.036], [9.174, 3.035, 7.777], [0.988, 7.881, 5.808], [6.952, 4.922, 10.873], [1.609, 6.402, 15.823], [4.939, 6.402, 5.15], [7.831, 2.153, 5.72], [0.13, 1.366, 11.631], [0.099, 6.373, 9.642], [4.55, 7.909, 7.23], [4.864, 2.243, 9.66], [6.599, 3.22, 7.777], [0.977, 0.293, 7.692], [2.572, 4.368, 7.91], [7.715, 2.179, 11.538], [0.054, 10.456, 8.957], [10.327, 6.392, 11.195], [7.481, 8.91, 10.272], [10.41, 6.859, 5.088], [5.361, 8.39, 11.858], [3.802, 6.824, 6.265], [7.88, 2.257, 9.917], [9.294, 2.764, 6.154], [7.935, 4.79, 9.562], [5.089, 1.95, 5.882], [6.421, 7.776, 10.802], [2.982, 4.137, 9.451], [7.906, 3.385, 8.755], [1.235, 2.406, 12.077], [3.947, 0.714, 7.783], [4.066, -0.172, 12.982], [9.305, 6.053, 7.305], [10.529, 1.187, 10.001], [6.349, 5.993, 7.26], [2.704, 8.754, 11.483], [4.248, 3.595, 10.356], [7.565, 9.588, 8.754], [6.233, 4.165, 5.323], [0.327, 7.747, 11.859], [6.339, 5.727, 5.653], [6.504, 0.295, 8.528], [4.984, 0.76, 9.046], [1.13, 9.078, 11.315], [2.498, 0.951, 5.638], [7.126, 8.416, 7.735], [6.422, 2.822, 6.191], [9.533, 4.225, 5.428], [9.787, 5.232, 12.022], [5.576, 7.278, 9.525], [3.856, 3.368, 11.872], [4.46, 10.236, 10.208], [5.906, 7.376, 7.965], [0.957, 2.261, 19.418], [8.129, 2.332, 19.504], [1.203, 3.872, 18.066], [8.066, 6.286, 23.268], [3.068, 4.708, 18.107], [1.062, 7.54, 21.683], [4.92, 5.714, 18.473], [1.065, -0.435, 21.878], [2.815, 8.952, 22.167], [4.564, 7.54, 21.685], [-0.679, 4.805, 17.996], [-0.682, 5.136, 23.691], [2.814, 2.329, 23.638], [8.065, 4.813, 21.882], [-0.685, 7.576, 23.64], [4.563, 2.289, 21.682], [6.311, 2.328, 23.637], [6.314, 7.578, 23.643], [2.816, -0.111, 23.692], [9.719, 8.762, 20.052], [2.947, 3.682, 20.007], [-0.591, 1.035, 19.87], [2.815, 3.701, 22.167], [-0.685, 8.95, 22.17], [2.716, 1.164, 19.639], [7.018, 2.75, 17.431], [-0.685, 2.327, 23.636], [6.314, -0.112, 23.696], [1.065, 2.29, 21.682], [6.337, 8.301, 19.947], [9.76, 3.649, 20.04], [2.816, 5.138, 23.694], [2.545, 6.356, 19.167], [8.064, 7.54, 21.685], [4.567, -0.436, 21.878], [9.744, -0.271, 18.33], [7.13, 1.581, 14.976], [4.564, 4.815, 21.878], [2.877, 5.489, 16.224], [6.314, 8.951, 22.172], [-0.048, 2.489, 14.941], [1.066, 6.285, 23.265], [4.436, 2.278, 19.619], [9.418, 2.719, 17.89], [6.36, 9.602, 18.256], [8.064, -0.436, 21.882], [7.509, 7.292, 15.074], [4.565, 1.036, 23.265], [5.299, 3.423, 15.302], [8.065, 1.036, 23.267], [4.564, 6.286, 23.268], [6.313, 5.139, 23.692], [4.622, 8.493, 17.983], [4.379, 7.326, 19.538], [8.13, 8.557, 17.922], [-0.685, -0.112, 23.692], [1.066, 1.037, 23.265], [0.891, 0.965, 17.794], [0.792, 8.881, 18.074], [1.03, 7.621, 19.573], [6.313, 3.702, 22.167], [9.096, 0.298, 16.411], [-0.684, 3.701, 22.166], [4.261, 3.099, 17.736], [7.71, 0.449, 18.931], [2.828, 8.712, 20.037], [8.271, 7.31, 19.534], [1.068, 4.815, 21.875], [5.528, 1.791, 16.534], [2.811, 7.579, 23.637], [8.064, 2.29, 21.683], [8.733, 2.376, 16.019], [4.993, 2.208, 13.409], [6.306, 3.147, 20.058], [7.894, 5.649, 18.448], [3.609, 0.988, 15.72], [3.126, 9.138, 14.398], [9.304, 6.457, 14.736], [1.753, 1.804, 15.502], [7.754, -0.839, 14.99], [8.741, 4.475, 16.122], [0.419, 6.253, 16.913], [0.865, 5.901, 14.385], [1.055, 4.045, 13.324], [-0.433, 6.266, 19.474], [6.58, 1.202, 12.037], [5.09, 0.737, 18.446], [6.432, 5.146, 16.672], [6.075, -0.349, 16.326], [2.811, -0.38, 17.919]]}, "run_times": ["melt and quench of 2 cells with the learned potential PET-MAD, 64 runs (162 atoms): 2,483 to 5,645 s each on 4 vCPUs (AMD EPYC, Intel Xeon).", "r²SCAN relaxation, 117 runs (162 atoms): 129 to 1,489 s each on 16 vCPUs (AMD EPYC, Intel Xeon).", "HSE06 single point, 3 runs (162 atoms): 426 to 849 s each on 16 vCPUs (AMD EPYC, Intel Xeon)."]}